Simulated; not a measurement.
{"formula": "Cd3ZnO4", "space_group": "P-43m", "property": "relaxed structure and formation energy", "method": {"name": "r²SCAN", "program": "dft", "known_error": "On oxides and halides in our tests, it missed measured formation enthalpies by 0.07 eV per atom and volumes by 1% on average. Its competing phases and elements may have used any of our builds. Put on one zero, their energies agreed within 0.13 meV per atom in nine of ten, but about one magnetic run in fifty ended in another state."}, "notes": ["A learned potential took the relaxation's first steps, and DFT finished it. No distortion of lower symmetry was looked for, except any that an order of spins or orbitals brings, so the crystal may be unstable against one.", "The hull is built from a list of measured and predicted phases of these elements, in the same method. Most of those were relaxed by a learned potential and then loosely by DFT, which in a few left the potential's cell as it was.", "The formation energy is relative to hcp Cd, hcp Zn and O₂ molecules.", "The gap of an oxide of Zn, Cd, In or tetravalent Sn in r²SCAN is often half the real one."], "caution": "Some of these results are doubtful; see the notes after them.", "values": {"formation_energy_eV_per_atom": -1.267, "energy_above_hull_meV_per_atom": 85, "cohesive_energy_eV_per_atom": 3.27, "band_gap_eV": 0.2, "gap_is_direct": true, "least_direct_gap_eV": 0.2, "density_g_per_cm3": 6.45, "volume_Å3_per_atom": 15.03, "magnetic_order": "none", "dimensions_of_bonding": 3, "is_polar": false, "nearest_neighbours_Å": {"Zn–O": 1.98, "Cd–O": 2.19}, "neighbours": {"Cd": "4 O at 2.19 Å [CdO₄ tetrahedron, angles 106 to 117°]", "Zn": "4 O at 1.98 Å [ZnO₄ tetrahedron]", "O": "1 Zn at 1.98 Å and 3 Cd at 2.19 Å"}, "shortest_distances_of_other_pairs_Å": {"Cd–Cd": 3.49, "Cd–Zn": 3.49}, "lowest_mixture_of_other_formulas": [{"formula": "CdO", "space_group": "Fm-3m", "share_of_atoms": 0.75, "formation_energy_eV_per_atom": -1.257, "structure_is_from": "the Materials Project"}, {"formula": "ZnO", "space_group": "P6_3mc", "share_of_atoms": 0.25, "formation_energy_eV_per_atom": -1.636, "structure_is_from": "the Materials Project"}], "energy_above_that_mixture_meV_per_atom": 85}, "measured": ["Measured on ZnCd3O4 (alloy, Fm-3m): optical gap 2.8 eV."], "structure": {"cell": {"a": 4.935}, "sites": [["Cd", "3c", 0, 0.5, 0.5], ["Zn", "1a", 0, 0, 0], ["O", "4e", 0.2317, 0.2317, 0.2317]], "relaxed_in": "r²SCAN", "before_relaxation": {"source": "a calculated one from the Alexandria database", "space_group": "P-43m", "cell": {"a": 5.018}, "sites": [["Cd", "3c", 0, 0.5, 0.5], ["Zn", "1a", 0, 0, 0], ["O", "4e", 0.232, 0.232, 0.232]]}}, "notes_on_the_results": {"notes": ["With a gap as narrow as this crystal's, r²SCAN can put the wrong valley lowest, as it does in Ge.", "Through its 4 O, Cd shares corners with 8 Cd (Cd–O–Cd 105°) and 4 Zn. Through its 4 O, Zn shares corners with 12 Cd.", "Another structure of this formula, one from Alexandria in space group Pmn2_1, lies 22 meV per atom below the crystal. That structure has a formation energy of −1.289 eV per atom and 15.0 Å³ per atom, and is listed with 16 atoms in its primitive cell. On its own mesh of k-points, that structure's gap is 0.3 eV in r²SCAN (a full calculation, which looks between those k-points, may find it up to 1 eV narrower, or closed).", "No moments survive from a start with parallel spins.", "The band gap is direct, at Γ."]}, "run_times": {"relaxation_and_ground_state": ["The learned potential PET-MAD, first guess at the structure, which DFT may not use (8 atoms): 11 s on 4 vCPUs (Intel Xeon).", "r²SCAN single point, 5 runs (8 atoms): from 5 s (5×5×5 k-mesh, light settings) to 10 s (500 k-points) on 4 vCPUs (AMD EPYC), summing to 37 s.", "r²SCAN relaxation (8 atoms, 256 k-points, 5 steps): 8 s on 4 vCPUs (AMD EPYC).", "r²SCAN single point with band energies, 3 runs (8 atoms, 256 k-points): from 5 s (bands at 3 k-points) to 11 s (bands at 72 k-points) on 4 vCPUs (AMD EPYC), summing to 23 s.", "Together these used 5.3 vCPU-minutes."]}}